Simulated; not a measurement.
{"guest": "Cu", "face": "TiSi(210)", "about": "Cu in place of Ti, from the face inwards. That bears on whether it gathers at the face of a growing film of TiSi, or is buried in it. The face was cut from the crystal with a = 6.52, b = 3.63, c = 4.99 Å, with Si and Ti outermost.", "method": "Plane-wave PAW DFT in VASP 6.6.1, with its usual datasets at 450 eV. rev-vdW-DF2 made the structures, from the proposals of the learned potential PET-MAD. RPBE, BEEF-vdW and r²SCAN+rVV10 are single points on those, with all lengths scaled to each one's own lattice. The face is an ideal one, in a small cell with no other defect, and energies are electronic unless they say otherwise. The slab is Ti40Si40, 10.6 Å thick with its lowest 24 atoms held, in a cell of 0.97 nm² by 24 Å. Its k-mesh is 2×2 shifted for structures and 3×4 shifted for energies, which are extrapolated from a Gaussian smearing of 0.2 eV, and have a dipole correction. The slab's runs have no spin, and each state was tested for a magnet from one start in rev-vdW-DF2. Against rev-vdW-DF2's, lengths are +1.0% in RPBE, +0.1% in BEEF-vdW, -0.2% in r²SCAN+rVV10. The guest is counted from solid Cu, and the atom that it replaces from solid Ti, which needn't be in equilibrium with this compound.", "search": "One Ti atom was replaced in each of 4 of its planes. At each site, PET-MAD relaxed 32 starts up to 1.5 Å off the site, and DFT the lowest one or two that stayed within 2.4 Å of it and left the other atoms on theirs. Any structure in which whole planes of the film had slid was set aside, even if lower, since these values are for the unfaulted film. The guest may be lower between the atoms, on top of the face, or where a neighbour has filled the site, none of which is sought here, and nor is any barrier.", "known_errors": ["Our check against measurements, mostly quoted ones, had only lone atoms in pure metals, with no halogen and only two on a lattice site. It added the interstitials' zero-point energies. For the deepest H's energy against the enthalpy of solution in the bulk, in 14 cases (H), rev-vdW-DF2 was off by a mean 0.11 eV (24% of their mean size), and by 21% in the changes between them, which met our mark. The first figure is 42% in RPBE, 52% in BEEF-vdW and 23% in r²SCAN+rVV10. For the face's state against the deepest, beside the enthalpy of segregation, in 15 cases (C, S, Si and H), rev-vdW-DF2 was off by a mean 0.29 eV (23% of their mean size), and by 56% in the changes between them, which missed our mark. The first figure is 25% in RPBE, 25% in BEEF-vdW and 30% in r²SCAN+rVV10. Those on a lattice site were off by 0.70 eV (50%) and 0.75 eV (79%), against measurements that we had marked beforehand as weak.", "In random samples, the differences between a case's states and tops moved by a mean 0.01 eV (1% of their mean size) and at most 0.10 eV, in 174 cases, with two more k-points each way in rev-vdW-DF2. Lone atoms' formation energies then moved by a mean 0.01 eV (1% of their mean size) and at most 0.14 eV, in 171 cases. The Bader charges' grid wasn't tested.", "Our DFT code, a second code with its own datasets, differed on the energies between states and tops by a mean 0.02 eV (1% of their mean size) and at most 0.14 eV, in 122 cases, and in r²SCAN+rVV10 by a mean 0.02 eV (1% of their mean size) and at most 0.15 eV, in 122 cases. It didn't repeat the formation energies.", "On lattice sites, a larger slab moved those differences in rev-vdW-DF2 by a mean 0.11 eV (13% of their mean size) and at most 0.53 eV, in 18 cases, and the formation energies by a mean 0.09 eV (5% of their mean size) and at most 0.59 eV, in 20 cases.", "Between the atoms, a larger slab moved those differences in rev-vdW-DF2 by a mean 0.08 eV (4% of their mean size) and at most 0.37 eV, in 9 cases, and the formation energies by a mean 0.05 eV (4% of their mean size) and at most 0.20 eV, in 9 cases.", "With three times the starts, on the same potential, 1 of 119 states and 1 of 15 tops were new or over 0.05 eV lower."], "sites": [{"site_under_the_outermost_atoms_Å": 0.4, "the_guest_lies": "in the site", "formation_energy_eV": {"rev-vdW-DF2": 1.33, "RPBE": 1.31, "BEEF-vdW": 1.32, "r²SCAN+rVV10": 1.51, "range": "0.20 eV, 15% of their mean size", "signs": "agree"}, "energy_over_that_at_5.1_Å_eV": {"rev-vdW-DF2": -1.53, "RPBE": -1.44, "BEEF-vdW": -1.52, "r²SCAN+rVV10": -1.6, "range": "0.16 eV, 11% of their mean size", "signs": "agree"}, "in_rev-vdW-DF2": {"move_off_the_site_Å": 0.27, "height_over_the_clean_face's_outermost_atoms_Å": -0.57, "nearest_neighbours_Å": {"Si": [2.39, 2.42, 2.55, 2.63, 2.69], "Ti": [2.9]}, "bader_charge_e": -0.12, "largest_move_of_a_film_atom_Å": 0.11, "it_and_its_neighbours_Å": "Cu 0.00 0.00 -0.57; Si 1.08 -0.84 -2.53; Si -1.42 1.95 -0.69; Si -1.39 -2.06 0.00; Si 0.87 -2.48 -0.66; Si 2.42 1.06 -0.06; Ti -0.57 1.06 -3.21"}}, {"site_under_the_outermost_atoms_Å": 0.8, "the_guest_lies": "in the site", "formation_energy_eV": {"rev-vdW-DF2": 2.01, "RPBE": 1.95, "BEEF-vdW": 1.97, "r²SCAN+rVV10": 2.24, "range": "0.29 eV, 14% of their mean size", "signs": "agree"}, "energy_over_that_at_5.1_Å_eV": {"rev-vdW-DF2": -0.85, "RPBE": -0.8, "BEEF-vdW": -0.87, "r²SCAN+rVV10": -0.87, "range": "0.07 eV, 8% of their mean size", "signs": "agree"}, "in_rev-vdW-DF2": {"move_off_the_site_Å": 0.11, "height_over_the_clean_face's_outermost_atoms_Å": -0.89, "nearest_neighbours_Å": {"Si": [2.44, 2.53, 2.56, 2.65, 2.77, 2.88]}, "bader_charge_e": -0.04, "largest_move_of_a_film_atom_Å": 0.07, "it_and_its_neighbours_Å": "Cu 0.00 0.00 -0.89; Si 0.07 -0.11 -3.33; Si 2.52 -0.08 -0.70; Si -0.63 2.31 0.02; Si -2.34 -1.22 -0.73; Si -2.15 0.38 -2.59; Si 1.64 -2.19 0.02"}}, {"site_under_the_outermost_atoms_Å": 3.1, "the_guest_lies": "in the site", "formation_energy_eV": {"rev-vdW-DF2": 2.69, "RPBE": 2.59, "BEEF-vdW": 2.69, "r²SCAN+rVV10": 2.94, "range": "0.35 eV, 13% of their mean size", "signs": "agree"}, "energy_over_that_at_5.1_Å_eV": {"rev-vdW-DF2": -0.17, "RPBE": -0.16, "BEEF-vdW": -0.14, "r²SCAN+rVV10": -0.17, "range": "0.03 eV, 19% of their mean size", "signs": "agree"}, "in_rev-vdW-DF2": {"move_off_the_site_Å": 0.48, "height_over_the_clean_face's_outermost_atoms_Å": -2.67, "nearest_neighbours_Å": {"Si": [2.52, 2.52, 2.55, 2.59, 2.64, 3.01], "Ti": [2.7]}, "bader_charge_e": -0.1, "largest_move_of_a_film_atom_Å": 0.21, "it_and_its_neighbours_Å": "Cu 0.00 0.00 -2.67; Si 0.30 -1.16 -0.46; Si -2.12 -1.18 -3.35; Si -0.54 2.49 -2.54; Si 1.71 -1.94 -2.56; Si 2.55 0.12 -3.38; Ti -0.31 1.31 -0.34; Si 0.22 0.06 -5.67"}}, {"site_under_the_outermost_atoms_Å": 5.1, "the_guest_lies": "in the site", "formation_energy_eV": {"rev-vdW-DF2": 2.86, "RPBE": 2.75, "BEEF-vdW": 2.84, "r²SCAN+rVV10": 3.11, "range": "0.36 eV, 12% of their mean size", "signs": "agree"}, "in_rev-vdW-DF2": {"move_off_the_site_Å": 0.13, "height_over_the_clean_face's_outermost_atoms_Å": -5.2, "nearest_neighbours_Å": {"Si": [2.44, 2.53, 2.55, 2.59, 2.59, 2.8, 2.83]}, "bader_charge_e": -0.01, "largest_move_of_a_film_atom_Å": 0.06, "it_and_its_neighbours_Å": "Cu 0.00 0.00 -5.20; Si -1.53 1.81 -5.75; Si 0.94 -0.89 -7.38; Si -1.45 -2.08 -4.96; Si 2.37 1.02 -4.98; Si -0.05 -0.14 -2.62; Si 0.75 -2.64 -5.74; Si 0.88 1.94 -3.35"}}], "run_times": ["rev-vdW-DF2 single points on a crystal at several volumes in VASP, 3 runs (1 to 8 atoms): 406 to 549 s each on 16 vCPUs (AMD EPYC, Intel Xeon).", "RPBE single points on a crystal at several volumes in VASP, 3 runs (1 to 8 atoms): 24 to 211 s each on 16 vCPUs (AMD EPYC, Intel Xeon).", "BEEF-vdW single points on a crystal at several volumes in VASP, 3 runs (1 to 8 atoms): 333 to 566 s each on 16 vCPUs (AMD EPYC, Intel Xeon).", "r²SCAN+rVV10 single points on a crystal at several volumes in VASP, 3 runs (1 to 8 atoms): 81 to 863 s each on 16 vCPUs (AMD EPYC).", "a search with the learned potential PET-MAD, 5 runs (80 atoms): 70 to 83 s each on 16 vCPUs (AMD EPYC).", "rev-vdW-DF2 relaxation of a slab in VASP, with the learned potential PET-MAD choosing the steps, 6 runs (80 atoms): 752 to 2,720 s each on 16 vCPUs (AMD EPYC, Intel Xeon).", "rev-vdW-DF2 single point on a slab in VASP, with Bader's charges by critic2, 5 runs (80 atoms): 3,280 to 6,381 s each on 16 vCPUs (AMD EPYC, Intel Xeon).", "RPBE, BEEF-vdW and r²SCAN+rVV10 single points on a slab in VASP, 5 runs (80 atoms): 6,242 to 25,344 s each on 16 vCPUs (AMD EPYC, Intel Xeon).", "rev-vdW-DF2 test for spin in VASP, 5 runs (80 atoms): 1,394 to 11,961 s each on 16 vCPUs (AMD EPYC, Intel Xeon)."]}